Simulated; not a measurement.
{"formula": "C12H10Cl2HgN4O2", "space_group": "P2/c", "property": "band gap under pressure", "method": {"name": "r²SCAN+rVV10, from cells of slightly less and more volume with the shape and atoms relaxed, at 0 K", "program": "dft", "known_error": "In our tests of r²SCAN on nine mostly stiff crystals without moments, the gap's dE/d ln V was on average 1.0 eV from the measured one and its dE/dP 7 meV per GPa, though a soft crystal's error per GPa can be many times that."}, "notes": ["Its molecules, chains or layers are only weakly bound to one another, so the modulus, and any slope per GPa, is rough.", "The slopes leave out spin–orbit coupling, which can change them.", "The remaining notes are on the crystal's structure and ground state.", "The gap in r²SCAN+rVV10 is typically 20 to 30% too narrow, by our tests."], "structure": {"cell": {"a": 7.23, "b": 4.637, "c": 21.062, "beta": 102.28}, "sites": [["Hg", "2e", 0, 0.1094, 0.25], ["C", "4g", 0.0754, 0.3387, 0.0756], ["C", "4g", 0.0986, 0.4628, 0.4221], ["C", "4g", 0.1039, 0.3239, 0.8761], ["C", "4g", 0.2194, 0.3449, 0.6616], ["C", "4g", 0.2369, 0.4397, 0.1175], ["C", "4g", 0.2732, 0.3535, 0.4652], ["O", "4g", 0.2876, 0.1033, 0.4862], ["N", "4g", 0.0512, 0.2322, 0.665], ["N", "4g", 0.4175, 0.4569, 0.9796], ["H", "4g", 0.0839, 0.1666, 0.0415], ["H", "4g", 0.2361, 0.2287, 0.8701], ["H", "4g", 0.3415, 0.2611, 0.6958], ["H", "4g", 0.3749, 0.3499, 0.1172], ["H", "4g", 0.398, 0.2379, 0.9757], ["Cl", "4g", 0.322, 0.1989, 0.2971]], "relaxed_in": "r²SCAN+rVV10", "starting_structure": "a measured one from the Crystallography Open Database"}, "values": {"gap_slope_with_pressure_meV_per_GPa": -92.4, "gap_slope_with_log_volume_eV": 1.51, "least_direct_gap_slope_with_log_volume_eV": 1.51, "hydrostatic_bulk_modulus_GPa": 16.4}, "ground_state": {"method": "r²SCAN+rVV10", "program": "dft", "energy_above_hull_meV_per_atom": 258, "band_gap_eV": 2.98, "band_gap_with_spin_orbit_eV": 2.98, "magnetic_order": "none"}, "notes_on_the_results": {"notes": ["With 2% less and more volume (steps of 0.02 in ln V), and the shape and atoms relaxed, the pressure changes by +0.36 and −0.30 GPa, which is a bulk modulus of 16.4 GPa. Each 1% of volume changes a by 0.31%, b by 0.21% and c by 0.56%, and the angles too.", "The r²SCAN+rVV10 gap changes by −30 meV when squeezed and by +30 meV when stretched, so dE/d ln V is 1.51 eV and dE/dP is −92.4 meV per GPa.", "The gap stays direct, so the least direct gap has nearly the same slope.", "The remaining notes are on the crystal's structure and ground state.", "Its volume ends 5% smaller than in the measured structure from which it began. The calculation leaves out thermal and zero-point expansion."]}, "run_times": {"this_property": ["r²SCAN+rVV10 relaxation in a fixed cell, 9 runs (62 atoms, 60 k-points): from 21 s (1 step) to 74 s (9 steps) on 16 vCPUs (AMD EPYC), summing to 7.6 min.", "r²SCAN+rVV10 single point with band energies, 3 runs (62 atoms, 18 k-points): from 15 s (bands at 27 k-points) to 55 s (bands at 23 k-points) on 16 vCPUs, summing to 90 s.", "Together these used 2.4 vCPU-hours."]}}